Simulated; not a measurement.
{"formula": "Ba3Sb2O8", "space_group": "R-3m", "property": "refractive index and optical absorption", "method": {"name": "r²SCAN by independent particles, moved to HSE06's gap, without excitons, local fields, phonons or spin–orbit coupling", "program": "dft", "known_error": "In our tests on 54 crystals with direct gaps over 1.2 eV, it missed the refractive index measured below the gap by 3% on average, while Abbe numbers were about a quarter too high, and absorption near the edge was often only half the measured."}, "notes": ["If p, d or f levels of Sb form a band edge, spin–orbit coupling mixes them, which can shrink the spread between polarisations.", "The remaining notes are on the crystal's structure and ground state.", "The gap in r²SCAN is typically 20 to 30% too narrow, by our tests."], "values": {"refractive_index_at_long_wavelengths": 1.85, "electronic_permittivity": 3.41, "refractive_index_at_589_nm": 1.88, "refractive_index_at_589_nm_by_polarisation": {"across c": 1.87, "along c": 1.9}, "birefringence_at_long_wavelengths": 0.027, "birefringence_at_589_nm": 0.028, "abbe_number": 35, "onset_of_direct_absorption_at_1_per_μm_eV": 4.71, "onset_above_band_gap_eV": 0.04, "onset_of_direct_absorption_at_10_per_μm_eV": 5.24, "direct_absorption_at_589_nm_per_μm": 0, "efficiency_of_an_ideal_solar_cell_0.5_μm_thick_by_direct_absorption_percent": 0.0}, "structure": {"cell": {"a": 6.07, "c": 21.451}, "sites": [["Ba", "3a", 0, 0, 0], ["Ba", "6c", 0, 0, 0.2004], ["Sb", "6c", 0, 0, 0.4059], ["O", "6c", 0, 0, 0.3186], ["O", "18h", 0.1646, 0.8354, 0.1017]], "relaxed_in": "r²SCAN", "starting_structure": "a calculated one, made by putting other elements into a structure from the Materials Project or the Crystallography Open Database and relaxing it with the learned potential PET-OMat"}, "ground_state": {"method": "r²SCAN", "program": "dft", "energy_above_hull_meV_per_atom": 60, "magnetic_order": "none"}, "notes_on_the_results": {"notes": ["Every transition is moved up by 1.04 eV, which makes the least direct gap 4.67 eV, as in HSE06. That is also its band gap.", "The transition across r²SCAN's least direct gap, at Γ, is allowed: its Kane energy 2|p|²/m is 2.14 eV, as a mean over polarisations (0.00 across c and 6.4 along c). Another strong transition lies only 0.12 eV higher, and isn't counted.", "Some polarisation reaches 1 per μm at 4.67 eV, and at 4.79 eV all of them do, a spread of 0.12 eV. By axis, it is first reached at 4.79 eV across c and 4.67 eV along c.", "Up to 12 eV, the mean ε₂, smoothed, has peaks of 3.7 at 6.2 eV, 4.0 at 8.9 eV, 3.1 at 9.9 eV and 4.3 at 11.3 eV.", "The onsets share the error of HSE06's gap. In our tests on crystals other than halides to which it gave 4 to 6 eV, HSE06 missed 14 measured band gaps by 0.4 eV on average, nearly always too narrow, and 28 edges of absorption by as much, either way."]}, "run_times": {"this_property": ["HSE06 single point with band energies (13 atoms, 25 k-points, bands at 4 k-points): 10 s on 16 vCPUs (AMD EPYC).", "r²SCAN single point with independent-particle optics, 2 runs (13 atoms, 108 k-points): 11 s (1 k-point for the optics, 41 empty bands) and 7.0 min (61 empty bands) on 4 vCPUs (AMD EPYC).", "Together these used 32 vCPU-minutes."]}}